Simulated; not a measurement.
{"formula": "CuAu3Te2", "space_group": "R-3m", "property": "infrared spectrum", "method": {"name": "r²SCAN+rVV10, from the harmonic vibrations at Γ and the Born charges, with the response to a field in r²SCAN", "program": "dft", "known_error": "In our tests of r²SCAN on 200 measured infrared and Raman lines of 41 crystals, half of the frequencies were within 1.6% and nine in ten within 7%, soft ones worst, but no intensity was compared with a measurement."}, "notes": ["Only a few kinds of bond are examined in naming a mode's motion, so it may also stretch others.", "The lines are at their harmonic, transverse frequencies, and a negative one is imaginary. Stability away from Γ wasn't calculated. Intensities are areas, averaged over directions and for a mole of the formula as it's written. A relative one has the largest as 100, and is null where symmetry forbids the line. Brackets give the direction of the field that is absorbed. Only the main shares of the kinetic energy are given.", "The values leave out spin–orbit coupling.", "The remaining notes are on the crystal's structure and ground state.", "r²SCAN+rVV10 puts Cu's and Ag's filled d levels too high, so such a compound's gap is typically 0.6 to 1.1 eV too narrow, and can close.", "With spin–orbit coupling a gap in r²SCAN+rVV10 is usually too narrow, so it needn't be nearer the real one than the gap without."], "caution": "Some of these results are doubtful; see the notes after them.", "values": {"infrared_active_lines": 7, "strongest_line_cm-1": 121, "its_intensity_km_per_mol": 40.9, "total_intensity_km_per_mol": 119, "highest_polar_longitudinal_frequency_cm-1": 213, "lines": [{"frequency_cm-1": -17, "symmetry": "Eu (⊥ c)", "relative_intensity": 12, "raman_active": false, "kinetic_energy": "Au 81%"}, {"frequency_cm-1": 16, "symmetry": "A1u", "relative_intensity": null, "raman_active": false, "kinetic_energy": "Au 100%"}, {"frequency_cm-1": 60, "symmetry": "Eu (⊥ c)", "relative_intensity": 30, "raman_active": false, "kinetic_energy": "Au 83%"}, {"frequency_cm-1": 78, "symmetry": "A2u (∥ c)", "relative_intensity": 0, "raman_active": false, "kinetic_energy": "Au 68%, Te 32%"}, {"frequency_cm-1": 121, "symmetry": "Eu (⊥ c)", "relative_intensity": 100, "raman_active": false, "kinetic_energy": "Cu 74%, Au 19%"}, {"frequency_cm-1": 147, "symmetry": "A2u (∥ c)", "relative_intensity": 20, "raman_active": false, "kinetic_energy": "Cu 55%, Au 35%"}, {"frequency_cm-1": 152, "symmetry": "Eg", "relative_intensity": null, "raman_active": true, "kinetic_energy": "Te 100%", "motion": "stretches Au–Te"}, {"frequency_cm-1": 154, "symmetry": "A1g", "relative_intensity": null, "raman_active": true, "kinetic_energy": "Te 100%"}, {"frequency_cm-1": 200, "symmetry": "Eu (⊥ c)", "relative_intensity": 51, "raman_active": false, "kinetic_energy": "Au 51%, Te 47%", "motion": "stretches Au–Te"}, {"frequency_cm-1": 211, "symmetry": "A2u (∥ c)", "relative_intensity": 76, "raman_active": false, "kinetic_energy": "Cu 38%, Au 32%, Te 30%", "motion": "stretches Cu–Te and Au–Te"}]}, "structure": {"cell": {"a": 7.945, "c": 8.833}, "sites": [["Cu", "3a", 0, 0, 0], ["Au", "9d", 0.5, 0, 0.5], ["Te", "6c", 0, 0, 0.3023]], "relaxed_in": "r²SCAN+rVV10", "starting_structure": "a calculated one from the Open Quantum Materials Database"}, "ground_state": {"method": "r²SCAN+rVV10", "program": "dft", "energy_above_hull_meV_per_atom": 88, "magnetic_order": "none"}, "notes_on_the_results": {"notes": ["By symmetry, the optical modes are A1g + Eg, seen in Raman spectra alone; 3A2u + 4Eu, seen in infrared spectra alone; and A1u, seen in neither.", "The Born charges, as means over directions and each element's atoms, are 1.27 for Cu, 0.05 for Au and −0.70 for Te. A line's dipole needn't follow from the mean Born charges, since their principal values run from −0.59 to 1.01 for Au.", "The lowest vibration at Γ, at 17i cm⁻¹, is too near zero to tell whether the crystal would distort."]}, "run_times": {"this_property": ["r²SCAN+rVV10 finite-difference Γ-point phonons with their ground state, 2 runs (6 atoms): 48 s (175 k-points) and 2.5 min (9×9×9 k-mesh) on 16 vCPUs (Intel Xeon).", "r²SCAN DFPT permittivity and Born charges with their ground state (6 atoms, 175 k-points, 648-point k-mesh for the density and further k-points of its own for the field's response): 93 s on 4 vCPUs (Intel Xeon 6975P-C).", "Together these used 60 vCPU-minutes."]}}